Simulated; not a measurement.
{"formula": "Y2Sb", "space_group": "I4/mmm", "property": "Bader charges", "method": {"name": "r²SCAN+rVV10, with Bader's analysis of the density", "program": "our DFT code", "known_error": "In our tests on over 100 crystals, our DFT code's and VASP's mean charges of an element differed by 0.01 e in the median, and by about 0.3 e at most, in perchlorates, where our DFT code's match a calculation with all the electrons."}, "notes": ["Sites are numbered by element in the order of the structure's list, and are given only where an element's atoms differ by 0.05 e or more.", "A Bader charge is not an oxidation state: in a salt it's usually smaller, and in an alloy it also counts how the atoms share the space.", "Our own script averages the atoms' charges, and gives any maximum of the density on a bond between two like atoms of a non-metal or metalloid to those atoms.", "Electrons between the atoms, as in an electride, count as an atom's unless the density has a maximum there.", "The values leave out spin–orbit coupling."], "caution": "The crystal's structure or ground state is in some doubt; see the notes after the results.", "structure": {"cell": {"a": 4.443, "c": 16.944}, "sites": [["Y", "4c", 0, 0.5, 0], ["Y", "4e", 0, 0, 0.1787], ["Sb", "4e", 0, 0, 0.3622]], "relaxed_in": "r²SCAN+rVV10", "starting_structure": "a calculated one from the Open Quantum Materials Database"}, "values": {"mean_charges_e": {"Y": 1.11, "Sb": -2.21}, "charges_of_unlike_sites_e": {"Y1": 0.75, "Y2": 1.46}, "mean_basin_volumes_Å3": {"Y": 20.6, "Sb": 42.4}}, "ground_state": {"method": "r²SCAN+rVV10", "program": "our DFT code", "energy_above_hull_meV_per_atom": 30, "magnetic_order": "ferromagnetic"}, "notes_on_the_results": {"notes": ["The remaining notes are on the crystal's structure and ground state.", "Another structure of this formula, one built by analogy with a form of Sc₂Sb, in space group P4/nmm, lies 24 meV per atom below the crystal.", "DFT often gives a metal weak moments that the real one lacks, so this one's may not be real."]}, "run_times": {"this_property": ["Our DFT code, r²SCAN+rVV10 single point with Bader charges (6 atoms, 512 k-points, spin-polarised): 2.1 min on 4 vCPUs (Intel Xeon)."]}}